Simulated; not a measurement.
{"formula": "Ga2O3", "crystal": "α-Ga2O3", "space_group": "R-3c", "property": "how much a point defect lowers the lattice thermal conductivity", "of": {"defect": "Y on Ga's site", "site": "12c (0, 0, 0.1448)", "charge": 0, "unpaired_electrons": 0, "guest's_distance_from_that_site_in_r²SCAN_Å": 0.2, "masses_amu": {"Y": 88.9, "Ga": 69.7}, "1e20_per_cm3_as_percent_of_the_atoms": 0.097}, "series": ["Defects on Ga's site in α-Ga2O3, at a charge of 0, as scatterers of heat", "Y on Ga's site in α-Ga2O3, at each charge, as a scatterer of heat", "Y on Ga's site in different crystals, at a charge of 0, as a scatterer of heat"], "method": {"programs": "VASP 6.6.1 for the forces, phono3py 4.13 for three-phonon scattering and the Boltzmann equation, FourPhonon 1.3 for four-phonon scattering, and our own scripts for the sum over the three lowest branches, isotope scattering (by Tamura's formula), relaxations, force constants and T-matrix", "steps": ["The defect's spin and starting structure were taken from a separate search of ours in VASP, among several structures. By that search's energies in r²SCAN, set against HSE06's band edges, this is its stable charge for Fermi levels from 0.83 to 4.64 eV above the valence-band top, in a gap of 4.64 eV.", "It was relaxed in r²SCAN in supercells of 80 and 160 sites, and from r²SCAN's structure in HSE06 and in PBEsol in 80, each at that method's own lattice constants. Its distances and stretching constants are given for the large supercell in r²SCAN, and for the small one in the other two.", "In each of those, force constants were calculated for the guest and its first neighbours, and for any far-moved or spin-bearing atoms and their neighbours, by moves of ±0.02 Å, with symmetry used for equivalent atoms. In r²SCAN's small supercell that was done for the nearest 11 atoms, out to about the second neighbours, and every method takes the outer ones' part from there. HSE06 and PBEsol take the change from the small supercell to the large one from r²SCAN. Further out, to about 8 Å, the change in the force constants comes from the defect's strain and the pure crystal's third-order constants.", "Each phonon's rate of scattering is the T-matrix's, which holds to all orders for one defect in an endless crystal (after Mingo and others, 2010). It's averaged over the defect's orientations, multiplied by the concentration, and added to the phonon's other rates. A rate that is given for a frequency is a weighted mean over the phonons within about 12% of it, each scaled to it as the fourth power (or within about 20% and as the square, for the pure crystal's). So near a sharp resonance it can be far from the rate at that very frequency. Mass and bonds interfere, so their separate parts don't add up to the whole. A resonance here is a frequency at which one scattering channel's phase shift rises through an odd multiple of π/2, where that channel scatters as strongly as it can. It may be sharp or very broad, and is counted only if the shift goes on by at least 0.1π before it falls back. The shifts are found with the crystal's spectrum smoothed over about 0.2% of its highest frequency, so a resonance that needs a sharper feature of that spectrum, such as a flat band's edge, isn't counted. In 200 tests on coarser grids of frequencies and wavevectors, 96% gave the same result within 3%. In the others the lowest resonance moved by up to 60%, or was found on only one grid.", "The pure crystal was relaxed in each method, at 0 K and with no thermal expansion. HSE06's was relaxed in r²SCAN with the hybrid's change in the forces and stress added, as found in a supercell of 80 atoms.", "Its harmonic force constants come from moving each atom by ±0.02 Å, in r²SCAN in a supercell of 160 atoms. HSE06's and PBEsol's are those, plus the method's own difference from r²SCAN in 80 atoms. Each supercell has one k-point, away from Γ, and a cutoff of 420 eV. The dipoles' long-range part has VASP's Born charges in PBEsol, and the electronic permittivity in r²SCAN from our DFT code. It's multiplied by 1.05 in HSE06 and 0.90 in PBEsol, as fitted to their distant force constants.", "Its third- and fourth-order constants were fitted to the forces in small, randomly shaken supercells, in r²SCAN and in PBEsol. HSE06 has no fit of its own. It takes r²SCAN's, with the third order multiplied by 0.96, the ratio of the two methods' cubic forces in one shaken supercell.", "The conductivity is the lattice's alone, with three-phonon, four-phonon and natural isotope scattering, and is a mean over directions unless one is named. Relaxation times were summed over a mesh of 2,535 wavevectors, except in the three lowest branches, which our own script summed over 6,000 distinct ones that crowd towards Γ. There the three- and four-phonon rates are interpolated, with the three-phonon ones near Γ calculated on meshes two and four times as fine. For longer waves than were calculated, both are taken to fall as the square of the frequency. What the full solution of the Boltzmann equation adds to the relaxation times' result was taken from a mesh of 441 wavevectors, and the tunnelling between branches was added."], "known_error": "This method missed our pass mark against measurements at 300 K. For 11 impurities that give few free carriers, r²SCAN's added thermal resistivity is typically off by a factor of 1.6, either way, where the mark was 1.5. The worst three are off by 2.5 to 3, and the conductivity itself typically by 22%. Of 21 pairs of their samples that differ clearly, 15 are in the right order. A twelfth impurity gave no result. No oxide is in that check. The change in the force constants is cut off beyond the nearest atoms, in every method alike. Against r²SCAN's own forces for a frozen sound wave, on ten dopants, that put the bonds' part of the scattering off by about 10% in the middle of the acoustic band, and by a typical factor of 1.5 (2.7 at worst) at the lowest frequencies tested, either way. Against published calculations of 12 defects, r²SCAN's added resistivity is within 40% for nine. For three shallow dopants it's about two to four times smaller than theirs, which we haven't explained."}, "results": {"r²SCAN": {"mean_conductivity_at_300_K_W_per_m_K": {"pure": 16.2, "1e17 per cm³": 16.2, "1e18 per cm³": 16.2, "1e19 per cm³": 15.9, "1e20 per cm³": 14.3, "1e21 per cm³": 9.54}, "defects_per_cm3_that_lower_it_by": {"a tenth": 7.8e+19, "half": "over 1e21"}, "with_1e20_defects_per_cm3": {"fall_at_300_K_percent": 12, "added_thermal_resistivity_at_300_K_m_K_per_kW": 8.3, "conductivity_at_300_K_with_part_of_the_scattering_W_per_m_K": {"the change of mass alone": 16.1, "the change of the bonds alone": 14.5}, "other_conductivities_W_per_m_K": {"across c, at 300 K": {"pure": 16.4, "with_defects": 14.8}, "along c, at 300 K": {"pure": 15.7, "with_defects": 13.2}, "at 200 K": {"pure": 28.0, "with_defects": 22.8}, "at 400 K": {"pure": 11.6, "with_defects": 10.6}, "at 600 K": {"pure": 7.45, "with_defects": 7.05}, "with boundaries that limit free paths to 20 nm, at 300 K": {"pure": 5.98, "with_defects": 5.5}, "with boundaries that limit free paths to 100 nm, at 300 K": {"pure": 9.24, "with_defects": 8.14}, "with boundaries that limit free paths to 1000 nm, at 300 K": {"pure": 13.1, "with_defects": 11.4}}, "below_which_half_of_the_heat_is_carried_by_relaxation_times_at_300_K": {"frequency_THz": {"pure": 2.6}, "free_path_nm": {"pure": 65}}, "mean_scattering_rates_of_phonons_at_300_K_per_ns": {"1.5 THz": {"by_the_defects": 0.93, "by_their_mass_alone": 0.02, "by_their_bonds_alone": 0.85, "in_the_pure_crystal": 40}, "2 THz": {"by_the_defects": 3.8, "by_their_mass_alone": 0.074, "by_their_bonds_alone": 3.2, "in_the_pure_crystal": 70}, "3 THz": {"by_the_defects": 67, "by_their_mass_alone": 0.66, "by_their_bonds_alone": 41, "in_the_pure_crystal": 180}, "4 THz": {"by_the_defects": 86, "by_their_mass_alone": 4.8, "by_their_bonds_alone": 79, "in_the_pure_crystal": 370}, "6 THz": {"by_the_defects": 40, "by_their_mass_alone": 5.6, "by_their_bonds_alone": 34, "in_the_pure_crystal": 420}, "8 THz": {"by_the_defects": 87, "by_their_mass_alone": 6.7, "by_their_bonds_alone": 84, "in_the_pure_crystal": 850}}}, "lowest_resonance": {"frequency_THz": 3.2}, "the_guest's_neighbours": [{"to": "3 O", "distance_Å": 2.11, "stretching_constant_eV_per_Å2": 11.1}, {"to": "3 O", "distance_Å": 2.3, "stretching_constant_eV_per_Å2": 3.6}], "Ga's_neighbours_in_the_pure_crystal": [{"to": "3 O", "distance_Å": 1.93, "stretching_constant_eV_per_Å2": 6.8}, {"to": "3 O", "distance_Å": 2.07, "stretching_constant_eV_per_Å2": 1.5}], "principal_stiffnesses_against_moving_that_atom_alone_eV_per_Å2": {"Y": [15.3, 24.6, 24.6], "Ga in the pure crystal": [15.2, 19.5, 19.5]}}, "HSE06": {"mean_conductivity_at_300_K_W_per_m_K": {"pure": 14.6, "1e17 per cm³": 14.6, "1e18 per cm³": 14.5, "1e19 per cm³": 14.4, "1e20 per cm³": 13.1, "1e21 per cm³": 9.12}, "defects_per_cm3_that_lower_it_by": {"a tenth": 1e+20, "half": "over 1e21"}, "with_1e20_defects_per_cm3": {"fall_at_300_K_percent": 9.9, "added_thermal_resistivity_at_300_K_m_K_per_kW": 7.5, "conductivity_at_300_K_with_part_of_the_scattering_W_per_m_K": {"the change of mass alone": 14.5, "the change of the bonds alone": 13.3}, "other_conductivities_W_per_m_K": {"across c, at 300 K": {"pure": 14.7, "with_defects": 13.5}, "along c, at 300 K": {"pure": 14.4, "with_defects": 12.4}, "at 200 K": {"pure": 24.8, "with_defects": 20.9}, "at 400 K": {"pure": 10.4, "with_defects": 9.71}, "at 600 K": {"pure": 6.83, "with_defects": 6.53}, "with boundaries that limit free paths to 20 nm, at 300 K": {"pure": 5.68, "with_defects": 5.29}, "with boundaries that limit free paths to 100 nm, at 300 K": {"pure": 8.57, "with_defects": 7.72}, "with boundaries that limit free paths to 1000 nm, at 300 K": {"pure": 11.9, "with_defects": 10.6}}, "below_which_half_of_the_heat_is_carried_by_relaxation_times_at_300_K": {"frequency_THz": {"pure": 2.6}, "free_path_nm": {"pure": 58}}, "mean_scattering_rates_of_phonons_at_300_K_per_ns": {"1.5 THz": {"by_the_defects": 0.91, "by_their_mass_alone": 0.021, "by_their_bonds_alone": 0.85, "in_the_pure_crystal": 47}, "2 THz": {"by_the_defects": 3.5, "by_their_mass_alone": 0.078, "by_their_bonds_alone": 3.1, "in_the_pure_crystal": 82}, "3 THz": {"by_the_defects": 53, "by_their_mass_alone": 0.73, "by_their_bonds_alone": 34, "in_the_pure_crystal": 220}, "4 THz": {"by_the_defects": 80, "by_their_mass_alone": 5.2, "by_their_bonds_alone": 74, "in_the_pure_crystal": 420}, "6 THz": {"by_the_defects": 39, "by_their_mass_alone": 5.6, "by_their_bonds_alone": 33, "in_the_pure_crystal": 470}, "8 THz": {"by_the_defects": 90, "by_their_mass_alone": 6.5, "by_their_bonds_alone": 88, "in_the_pure_crystal": 980}}}, "lowest_resonance": {"frequency_THz": 3.3}, "the_guest's_neighbours": [{"to": "3 O", "distance_Å": 2.1, "stretching_constant_eV_per_Å2": 11.1}, {"to": "3 O", "distance_Å": 2.28, "stretching_constant_eV_per_Å2": 3.7}], "Ga's_neighbours_in_the_pure_crystal": [{"to": "3 O", "distance_Å": 1.92, "stretching_constant_eV_per_Å2": 6.3}, {"to": "3 O", "distance_Å": 2.08, "stretching_constant_eV_per_Å2": 1.1}], "principal_stiffnesses_against_moving_that_atom_alone_eV_per_Å2": {"Y": [16.1, 24.6, 24.6], "Ga in the pure crystal": [14.7, 19.1, 19.1]}}, "PBEsol": {"mean_conductivity_at_300_K_W_per_m_K": {"pure": 15.1, "1e17 per cm³": 15.1, "1e18 per cm³": 15.1, "1e19 per cm³": 14.8, "1e20 per cm³": 13.4, "1e21 per cm³": 9.04}, "defects_per_cm3_that_lower_it_by": {"a tenth": 8.2e+19, "half": "over 1e21"}, "with_1e20_defects_per_cm3": {"fall_at_300_K_percent": 12, "added_thermal_resistivity_at_300_K_m_K_per_kW": 8.6, "conductivity_at_300_K_with_part_of_the_scattering_W_per_m_K": {"the change of mass alone": 15.0, "the change of the bonds alone": 13.6}, "other_conductivities_W_per_m_K": {"across c, at 300 K": {"pure": 15.4, "with_defects": 13.9}, "along c, at 300 K": {"pure": 14.4, "with_defects": 12.2}, "at 200 K": {"pure": 26.0, "with_defects": 21.4}, "at 400 K": {"pure": 10.8, "with_defects": 9.87}, "at 600 K": {"pure": 6.99, "with_defects": 6.62}, "with boundaries that limit free paths to 20 nm, at 300 K": {"pure": 5.72, "with_defects": 5.28}, "with boundaries that limit free paths to 100 nm, at 300 K": {"pure": 8.75, "with_defects": 7.76}, "with boundaries that limit free paths to 1000 nm, at 300 K": {"pure": 12.3, "with_defects": 10.7}}, "below_which_half_of_the_heat_is_carried_by_relaxation_times_at_300_K": {"frequency_THz": {"pure": 2.5}, "free_path_nm": {"pure": 62}}, "mean_scattering_rates_of_phonons_at_300_K_per_ns": {"1.5 THz": {"by_the_defects": 1.1, "by_their_mass_alone": 0.024, "by_their_bonds_alone": 0.98, "in_the_pure_crystal": 43}, "2 THz": {"by_the_defects": 4.6, "by_their_mass_alone": 0.089, "by_their_bonds_alone": 3.8, "in_the_pure_crystal": 75}, "3 THz": {"by_the_defects": 78, "by_their_mass_alone": 0.89, "by_their_bonds_alone": 53, "in_the_pure_crystal": 200}, "4 THz": {"by_the_defects": 70, "by_their_mass_alone": 6.1, "by_their_bonds_alone": 67, "in_the_pure_crystal": 380}, "6 THz": {"by_the_defects": 35, "by_their_mass_alone": 5.9, "by_their_bonds_alone": 29, "in_the_pure_crystal": 420}, "8 THz": {"by_the_defects": 91, "by_their_mass_alone": 6.2, "by_their_bonds_alone": 90, "in_the_pure_crystal": 940}}}, "lowest_resonance": {"frequency_THz": 3.1}, "the_guest's_neighbours": [{"to": "3 O", "distance_Å": 2.11, "stretching_constant_eV_per_Å2": 10.9}, {"to": "3 O", "distance_Å": 2.29, "stretching_constant_eV_per_Å2": 3.5}], "Ga's_neighbours_in_the_pure_crystal": [{"to": "3 O", "distance_Å": 1.93, "stretching_constant_eV_per_Å2": 6.1}, {"to": "3 O", "distance_Å": 2.08, "stretching_constant_eV_per_Å2": 1.3}], "principal_stiffnesses_against_moving_that_atom_alone_eV_per_Å2": {"Y": [14.7, 23.3, 23.3], "Ga in the pure crystal": [13.8, 18.0, 18.0]}}}, "agreement": "At 300 K, 1e20 of these defects per cm³ lower the mean conductivity by 12% in r²SCAN, 9.9% in HSE06 and 12% in PBEsol. So the methods agree closely on the added resistivity, whose largest value is 1.14 times the smallest. Beside that of the Ga that it replaces, the guest's mean stiffness is 19% higher in r²SCAN, 24% higher in HSE06 and 23% higher in PBEsol. In every method the change of the bonds alone scatters more than that of mass. The lowest resonance is at 3.2 THz in r²SCAN, 3.3 THz in HSE06 and 3.1 THz in PBEsol.", "structure": {"host": {"cell_in_Å": {"r²SCAN": {"a": 4.996, "c": 13.465}, "HSE06": {"a": 4.986, "c": 13.454}, "PBEsol": {"a": 5.004, "c": 13.452}}, "sites_in_r²SCAN": [["Ga", "12c", 0.0, 0.0, 0.1448], ["O", "18e", 0.3033, 0.0, 0.25]], "starting_structure": "a measured one from the Crystallography Open Database"}, "the_guest's_place_in_r²SCAN_as_fractions_of_the_cell": [0.0, 0.0, 0.13], "nearby_atoms_in_r²SCAN_in_Å_from_the_guest_with_x_along_a_and_y_in_the_plane_of_a_and_b": [["Y", 0.0, 0.0, 0.0], ["O", 1.12, 1.67, -0.67], ["O", -2.0, 0.13, -0.67], ["O", 0.89, -1.8, -0.67], ["O", 1.57, 0.04, 1.68], ["O", -0.82, 1.34, 1.68], ["O", -0.75, -1.38, 1.68], ["Ga", 0.0, 0.0, 3.03], ["Ga", -2.55, 1.46, 0.81], ["Ga", 0.01, -2.94, 0.81], ["Ga", 2.54, 1.48, 0.81]]}, "notes": {"on all the methods": ["These values are for this defect alone, spread at random, with no clusters or precipitates. The higher concentrations may be far more than the crystal can dissolve.", "Spin–orbit coupling is left out.", "In r²SCAN, the added resistivity at 1e20 per cm³ changes by 1.1% without the finest mesh of wavevectors, by relaxation times, and by 0.65% if the second neighbours' own force constants come from the strain alone.", "One of the pure crystal's shear moduli can be found from its long waves in two ways, which elasticity requires to agree. As speeds of sound, they differ by 13% in r²SCAN, probably from errors in the supercell's most distant force constants. ", "The pure crystal's own force constants and scattering rates were calculated once beforehand, in 842 core-hours, which the runs below leave out."]}, "run_times": ["r²SCAN relaxation in VASP (80 atoms): 825 s on 16 vCPUs (AMD EPYC).", "r²SCAN force constants in VASP, 2 runs (80 atoms): 788 to 3,297 s each on 16 vCPUs (Intel Xeon).", "the change in the force constants, and the supercell's stability, 4 runs: 2 s each on 4 vCPUs (AMD EPYC).", "r²SCAN relaxation in VASP (160 atoms): 2,387 s on 32 vCPUs (AMD EPYC).", "r²SCAN force constants in VASP, 3 runs (160 atoms): 1,893 to 3,364 s each on 32 vCPUs (AMD EPYC, Intel Xeon).", "the T-matrix, and the Boltzmann equation in phono3py, 3 runs: 144 to 174 s each on 16 vCPUs (AMD EPYC, Intel Xeon).", "the scattering's phase shifts, for any resonances, 3 runs: 67 to 78 s each on 16 vCPUs (Intel Xeon).", "HSE06 relaxation in VASP (80 atoms): 1,222 s on 32 vCPUs (AMD EPYC).", "HSE06 force constants in VASP, 3 runs (80 atoms): 1,554 to 2,341 s each on 32 vCPUs (AMD EPYC, Intel Xeon).", "PBEsol relaxation in VASP (80 atoms): 214 s on 16 vCPUs (AMD EPYC).", "PBEsol force constants in VASP (80 atoms): 1,331 s on 16 vCPUs (AMD EPYC)."]}